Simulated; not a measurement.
{"formula": "MgTi", "space_group": "Pmmn", "property": "magnetic ground state among collinear orders", "method": {"name": "r²SCAN", "program": "dft", "known_error": "On metals with no moment on V to Ni or in an f shell in our tests, it told rightly whether a magnet has a net moment or is an antiferromagnet in 4 of 7, gave moments to 7 of 18 that have no magnetic order, and made weak magnets' moments several times too large. Its competing phases and elements may have used any of our builds. Put on one zero, their energies agreed within 0.13 meV per atom in nine of ten, but about one magnetic run in fifty ended in another state."}, "notes": ["The moments are spins alone, and a site's is that within a sphere whose radius is about 0.4 of its atom's shortest bond.", "A label such as Ti1 counts that element's sites, in the structure's order.", "r²SCAN can give a metal moments that are too large, or that the real one lacks, and can choose the wrong order."], "caution": "Some of these results are doubtful; see the notes after them.", "structure": {"origin_choice": 2, "cell": {"a": 2.93, "b": 4.883, "c": 10.955}, "sites": [["Mg", "2a", 0.25, 0.25, 0.0591], ["Mg", "2b", 0.25, 0.75, 0.211], ["Ti", "2a", 0.25, 0.25, 0.5409], ["Ti", "2b", 0.25, 0.75, 0.6785]], "relaxed_in": "r²SCAN", "starting_structure": "a calculated one from the Open Quantum Materials Database"}, "values": {"magnetic_order": "antiferromagnetic", "kind_of_order_is_decided_in_this_method": false, "net_moment_μB_per_formula_unit": 0.0, "site_moments_μB": {"Ti1": [0.2, -0.2, 0.0], "Ti2": [0.82, -0.82]}, "list_of_orders": [{"order": "parallel spins", "energy_meV_per_magnetic_atom": 0}, {"order": "spins opposed in none of the Ti2–Ti2 pairs at 2.93 Å and all at 7.61 Å (0.8 μB on only half of the Ti)", "energy_meV_per_magnetic_atom": 0.2}, {"order": "spins opposed in all of the Ti1–Ti2 pairs at 2.83 Å, half at 2.85 Å, none of the Ti2–Ti2 pairs at 2.93 Å and half at 7.61 Å", "energy_meV_per_magnetic_atom": 2.7}, {"order": "the ground state's order (spins opposed in all of the Ti1–Ti2 pairs at 2.83 Å, half at 2.85 Å, half of the Ti2–Ti2 pairs at 2.93 Å and half at 7.61 Å)", "energy_meV_per_magnetic_atom": 4.5}]}, "ground_state": {"method": "r²SCAN", "program": "dft", "energy_above_hull_meV_per_atom": 55}, "notes_on_the_results": {"notes": ["By their coarse meshes of k-points, the list's energies can be several meV off.", "Another structure of this formula, one from Alexandria in space group Cmme, lies 27 meV per atom below the crystal.", "The magnetic order is undecided, since the lowest states are too close to rank with confidence. One of them has a net moment of 0.5 μB per formula unit, and the values are for another. Spins are opposed in half of the Ti2–Ti2 pairs at 2.93 Å.", "This is the lowest state found from ten collinear starts. The list's distances and energies, per magnetic atom, are from rougher runs with fewer k-points, on the structure relaxed from parallel spins. With the two compared states relaxed and with the full k-points, this state lies 2.7 meV per magnetic atom below parallel spins. The list leaves out further states, from +7.1 up. The atoms that count as magnetic here are half of the Ti.", "In its magnetic order, a distortion shifts atoms by up to 0.03 Å, which is averaged out in the structure that is given."]}}